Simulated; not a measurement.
{"formula": "AgGa2O2(AsO4)", "space_group": "C2/c", "property": "spin–orbit splittings at the band edges", "method": {"name": "r²SCAN with spin–orbit coupling", "program": "dft", "known_error": "In our tests on 11 semiconductors with no atom heavier than tellurium, r²SCAN's split-off energies were typically 5% under the measured ones (in Carrier and Wei, arXiv:cond-mat/0403409), while its gaps are usually too narrow, and its spin splittings have had only one test against measurement (Sakano et al., arXiv:1205.3005)."}, "notes": ["The bands, and so the gap, were made self-consistent with spin–orbit coupling, with no atom moved.", "The crystal has an inversion, which with time reversal keeps every level twofold, so no band's spins are split.", "Coordinates of k are in the reciprocal axes of the conventional cell.", "The remaining notes are on the crystal's structure and ground state.", "r²SCAN puts Cu's and Ag's filled d levels too high, so such a compound's gap is typically 0.8 to 1.5 eV too narrow, and can close."], "values": {"r²SCAN_gap_without_the_coupling_eV": 1.84, "r²SCAN_gap_with_the_coupling_eV": 1.8, "valence_top_at": "near k = (0.77, 0.1, −0.12)", "conduction_bottom_at": "Γ", "valence_spin_splitting_meV": 0, "valence_spin_splitting_coefficient_α_eV_Å": 0, "conduction_spin_splitting_meV": 0, "conduction_spin_splitting_coefficient_α_eV_Å": 0}, "structure": {"cell": {"a": 8.933, "b": 11.287, "c": 5.834, "beta": 114.7}, "sites": [["Ag", "4e", 0, 0.1002, 0.25], ["Ga", "8f", 0.1304, 0.4233, 0.1601], ["As", "4e", 0, 0.8052, 0.25], ["O", "8f", 0.0981, 0.2683, 0.0221], ["O", "8f", 0.1216, 0.4431, 0.4711], ["O", "8f", 0.1303, 0.1008, 0.6951]], "relaxed_in": "r²SCAN", "starting_structure": "a calculated one from the Alexandria database"}, "ground_state": {"method": "r²SCAN", "program": "dft", "energy_above_hull_meV_per_atom": 70, "magnetic_order": "none"}, "notes_on_the_results": {"notes": ["Without the coupling, neither edge is a threefold level that lies clear of the other bands, so no split-off energy is given."]}, "run_times": {"this_property": ["r²SCAN+SOC single point with band energies (20 atoms, 36 k-points, with a search for the band edges over many further k-points): 18 s on 16 vCPUs (AMD EPYC)."]}}